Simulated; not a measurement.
{"formula": "Ba2(BO3)Br", "space_group": "P-3m1", "property": "point defect", "of": {"defect": "O vacancy"}, "method": {"name": "DD-RSH-CAM supercell at one k-point, with the atoms held where r²SCAN left them after a search in PBEsol, and corrected for its size", "program": "VASP 6.6.1, with our DFT code for the band gap and the permittivities, and pydefect 0.10.1 for the correction", "known_error": "Seven anion vacancies' levels were 0.2 eV from measured ones on average."}, "notes": ["Charges from +2 to 0 were calculated, in a supercell of 56 atoms whose images lie 11.1 Å apart. There, at one mean-value k-point, away from Γ, VASP relaxed five defect structures with PBEsol, and then, with r²SCAN, the best at each charge that the defect held. A relaxation stops, often at its first step in the second functional, once it is predicted to gain under 4 meV more in the first or 8 meV in the second, and that gain is counted. One that runs out of steps may have up to 50 meV left. The size correction (after Kumagai and Oba) uses a static permittivity of 7.5 to 9.5 by axis.", "Only the nearest neighbours are listed, so longer bonds may be left out.", "In our tests on nine oxides of Zn, Cd or main-group metals, DD-RSH-CAM's gap was always wider than the measured one, by 0.7 eV on average. So this gap may be too wide, and levels may lie nearer one edge or both than is given.", "The remaining notes are on the crystal's structure and ground state.", "The gap in r²SCAN is typically 20 to 30% too narrow, by our tests."], "caution": "Some of these results are doubtful; see the notes after them.", "structure": {"cell": {"a": 5.527, "c": 11.089}, "sites": [["Ba", "2d", "1/3", "2/3", 0.0733], ["Ba", "2d", "1/3", "2/3", 0.7019], ["B", "2c", 0, 0, 0.1322], ["O", "6i", 0.1449, 0.8551, 0.8681], ["Br", "2d", "1/3", "2/3", 0.3874]], "relaxed_in": "r²SCAN", "starting_structure": "a calculated one from the Open Quantum Materials Database"}, "values": {"host_band_gap_eV": 6.88, "stable_charges": [2, 1, 0], "further_charges_may_be_stable": true, "transition_levels": [{"charges": "+2/+1", "above_valence_band_eV": 4.3, "below_conduction_band_eV": 2.58}, {"charges": "+1/0", "above_valence_band_eV": 4.83, "below_conduction_band_eV": 2.05}]}, "ground_state": {"method": "r²SCAN", "program": "our DFT code", "energy_above_hull_meV_per_atom": 0, "magnetic_order": "none"}, "notes_on_the_results": {"notes": ["VASP then ran DD-RSH-CAM on three of the defect's structures and on the perfect cell, with the atoms held. Those are the states that were stable in r²SCAN or might become so, and the hybrid hasn't tested any other charge. The valence-band top is the perfect cell's highest level, moved by r²SCAN's step from its k-point to the true top, and the gap of 6.9 eV is DD-RSH-CAM's by our DFT code. DD-RSH-CAM's share of exact exchange falls from 100% at short range to 32% at long range, which is the inverse of the crystal's electronic permittivity, and is half way between at 0.4 Å.", "As the Fermi level rises through the gap, the defect's charge goes from +2 to +1, then 0. (+2/+1) lies 4.30 eV above the valence-band top and 2.58 eV below the conduction-band bottom. (+1/0) lies 4.83 eV above the valence-band top and 2.05 eV below the conduction-band bottom. No negative state was found to be stable in the gap.", "Counting from the valence-band top, the study from r²SCAN's energies, in HSE06's gap of 4.9 eV, has (+2/+1) at 2.62 eV; (+1/0) at 3.27 eV. That puts (+2/+1) 2.26 eV and (+1/0) 1.61 eV below HSE06's conduction-band bottom.", "At a charge of +2, its nearest B (at first 1.39 Å away) moves about 0.4 Å outwards. At a charge of +1, with one unpaired electron and 80% of the atoms' spin on one B and two O, one O atom nearby moves 2.3 Å, into the empty site (so that the vacancy is then on that atom's site), and then has 1 B at 1.32 Å. At a charge of 0, its nearest B (at first 1.39 Å away) moves about 0.1 Å inwards.", "At a charge of +1, DD-RSH-CAM leaves a force of 1.2 eV/Å, net of any in the perfect cell, on an atom, so that state might gain up to some tenths of an eV by relaxing.", "No run was made at a negative charge, since the search stops where PBEsol shows no level of the defect's own for more electrons, so such a state isn't ruled out."]}, "run_times": {"this_property": ["Our DFT code, r²SCAN DFPT permittivity and Born charges with their ground state (14 atoms, 36 k-points, further k-points of its own for the field's response): 12 s on 16 vCPUs (AMD EPYC).", "Our DFT code, RPA@r²SCAN dielectric matrix at one q-point with its ground state (14 atoms, 4 k-points, 1,224 empty bands, 150 eV screening cutoff): 26 s on 16 vCPUs (Intel Xeon).", "Our DFT code, DD-RSH-CAM single point (14 atoms, 36 k-points): 50 s on 16 vCPUs (Intel Xeon).", "Our DFT code, DD-RSH-CAM's screened stand-in single point with band energies (14 atoms, 36 k-points, bands at 1 k-point): 41 s on 16 vCPUs (Intel Xeon).", "Our DFT code, r²SCAN single point (14 atoms, 36 k-points): 6 s on 4 vCPUs (Intel Xeon).", "Our DFT code, HSE06 single point with band energies (14 atoms, 36 k-points, bands at 1 k-point): 27 s on 16 vCPUs (Intel Xeon).", "Our DFT code, r²SCAN single point with band energies (14 atoms, 81 k-points, bands at 4 k-points): 6 s on 4 vCPUs (Intel Xeon).", "Our DFT code, r²SCAN DFPT Γ-point phonons, permittivity and Born charges with their ground state (14 atoms, 36 k-points, further k-points of its own for the field's response): 22 s on 16 vCPUs (AMD EPYC).", "pydefect, finite-size charge corrections, 8 runs: 2 to 3 s each on 4 vCPUs (AMD EPYC), summing to 20 s.", "Its runs, timed or not, include those on the perfect crystal, and the semilocal search for the defect's structures."]}}